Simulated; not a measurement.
{"material": "amorphous SiO₂/largely crystalline HfO₂ with an oxide layer of 75% Al and 25% Ac", "family": "dipole layers between amorphous silica and largely crystalline hafnia", "design": {"dopant": "Ac", "codopant": "Al", "share": 75}, "added_cations_1e14_per_cm2": {"Ac": 1.81, "Al": 5.44}, "method": "Learned potentials made this structure. NEP89 quenched the two films, and PET-MAD relaxed them, and then, with every mass set to 25 u, melted the middle of the stack at 5000 K, held it at 3200 K for 4.5 ps, cooled it to 1400 K in 9 ps and then to 100 K, and relaxed it. r²SCAN at 500 eV (PAW, Γ point, dipole correction) then relaxed it for up to 12 steps, towards 0.12 eV/Å. Atoms tagged 0 stayed where the potentials put them, and those tagged 2 moved as one body. The undoped stacks' and crystalline oxides' values were calculated beforehand in the DFT code, with the same PAW files. A threshold shift is the vacuum step of a blank, which is the same stack with a layer of HfO₂, less this stack's.", "check_against_measurements": "This method missed its check: for six elements, differences between mean shifts were 0.32 V off, where 0.25 was allowed and predicting no change gives 0.44. That supports a large change's direction, and not its size. The other quantities are unchecked. No measured shift was compared for Ac. Measured with Al alone, in other stacks: +40 mV for each 10¹⁴/cm² (Suarez-Segovia et al., IEEE Electron Device Letters), and +0.12 V for 0.56 nm of its oxide (Zheng et al., IEEE Transactions on Electron Devices, 2022).", "limits": "There is no silicon channel, gate metal or fixed charge, and the layer was put at the interface by hand. The potentials have no explicit long-range electrostatics. PET-MAD's energies favour large dipoles more than r²SCAN's do, so it probably exaggerates differences between layers. The slab's free faces can set its gap. The melt's height is fixed by an assumed volume for each oxide, which the added thickness mostly repeats.", "note": "This is one small glass. Its step scatters from glass to glass by 0.6 to 1.2 V, depending on the layer, so only the mean of many is a prediction. A state's shares are as the DFT code divides it among the atoms, and another division would give other shares.", "zero_of_the_shifts": "The blank only adds HfO₂ to HfO₂, which should shift nothing, yet its vacuum step lies 0.26 ± 0.05 V from that of the stack with no layer, for an unknown cause. So the zero of these shifts is unsure by about that much, and those from the blank were mostly more negative than the measured ones. This layer's mean shift is negative from the blank and positive from the stack with no layer, so the calculation doesn't show which way it moves a threshold.", "threshold_shift_of_all_cells_V": {"mean": -0.082, "standard_error": 0.082, "cells": 128, "mean_from_the_stack_with_no_layer": 0.183}, "r2SCAN": {"vacuum_step_hafnia_less_silica_eV": -0.845, "slab_gap_eV": 3.706, "highest_filled_state_shares": {"Si": 0.0, "O": 0.95, "Hf": 0.05, "Al": 0.0, "Ac": 0.0}, "lowest_empty_state_shares": {"Si": 0.01, "O": 0.46, "Hf": 0.47, "Al": 0.01, "Ac": 0.05}, "threshold_shift_V": -0.939, "largest_force_left_eV_per_angstrom": 0.103, "dopants": {"Ac": {"effective_coordination_number": 5.95, "oxygen_bond_angstrom": 2.557, "share_of_its_oxygens_on_Si": 0.55, "share_of_its_oxygens_on_Hf": 0.55}, "Al": {"effective_coordination_number": 4.74, "oxygen_bond_angstrom": 1.828, "share_of_its_oxygens_on_Si": 0.32, "share_of_its_oxygens_on_Hf": 0.64}}, "Si_O_Si_bridges": 42, "oxygens_on_one_Si": 12, "O_O_bonds": 0}, "structure_from_the_learned_potentials": {"cell_angstrom": [10.5, 10.5, 29.0], "elements": "Si Si Si O O Si O Si O O O O O Si O Si O Si O O O Si O O Si O O O O O Si Si Si O Si Si O Si O O O O Si O Si O O O O O Si Si O O O Si Si O O O Si O O Si O O O O O O O O O O Hf O Hf Hf Hf O O Hf O O O O O O Hf Hf O Hf Hf O O Hf Hf O O Hf Hf Hf O O O Hf O Hf O Hf Hf O O O O O Hf O O Hf O O O O O O O O O O Hf O O O O O Hf O O Hf O O O Hf Al O Al Ac Ac Al O Al O O O O Al O O O O O O Al", "tags": "01111111100001010101110111110010001100111110011111000000000100001001011121112222112112211221212212122121211122121112112211112121121122212122222111111111111111111111", "positions_angstrom": [[6.223, 4.49, 6.704], [6.476, 4.674, 9.662], [8.27, 2.73, 10.963], [4.037, 2.824, 12.237], [10.152, 8.016, 13.558], [1.25, 5.634, 10.959], [0.993, 4.868, 9.577], [9.978, 9.427, 12.731], [1.787, 7.085, 10.545], [4.187, 0.811, 6.053], [7.568, 8.087, 6.155], [6.368, 3.982, 8.232], [7.666, 4.291, 5.956], [9.578, 6.536, 13.061], [9.73, 7.758, 7.636], [4.43, 1.259, 12.17], [4.166, 2.169, 8.247], [6.64, 7.263, 12.975], [9.373, 4.705, 7.89], [8.567, 2.818, 12.544], [3.393, 0.427, 13.128], [2.219, 9.831, 13.056], [4.89, 8.663, 6.508], [0.697, 10.466, 13.191], [1.306, 8.285, 15.577], [5.166, 5.677, 9.768], [7.528, 5.928, 9.895], [5.85, 7.326, 11.544], [3.679, 10.112, 8.347], [10.27, 10.38, 7.364], [7.353, 10.445, 9.592], [9.988, 9.17, 8.377], [6.169, 7.696, 6.964], [6.127, 0.39, 8.529], [6.229, 6.957, 9.969], [3.093, 3.95, 12.929], [9.416, 6.224, 5.606], [9.2, 7.764, 6.101], [9.499, 3.356, 10.125], [4.07, 4.824, 13.869], [9.45, 5.384, 14.187], [10.308, 8.927, 11.216], [1.261, 8.602, 10.529], [8.571, 9.499, 9.054], [10.389, 3.931, 8.903], [6.372, 6.235, 14.178], [8.004, 1.279, 10.293], [6.837, 3.563, 10.793], [2.3, 4.764, 11.812], [8.151, 7.001, 12.476], [9.216, 4.729, 6.26], [3.746, 9.859, 6.727], [6.428, 7.874, 8.587], [5.076, 3.48, 6.098], [2.205, 9.547, 6.186], [0.645, 10.102, 6.03], [0.906, 2.618, 6.361], [0.977, 9.071, 8.998], [0.717, 1.18, 5.558], [5.931, 1.062, 12.774], [3.995, 2.358, 6.627], [5.842, 6.102, 6.666], [2.51, 2.918, 6.235], [4.596, 0.791, 9.01], [4.369, 0.86, 10.604], [0.59, 2.769, 7.981], [10.373, 3.712, 5.684], [2.338, 9.314, 11.518], [10.183, 8.895, 5.335], [2.321, 8.429, 16.882], [6.713, 9.65, 10.835], [0.516, 6.93, 15.755], [9.825, 4.699, 21.843], [5.052, 8.726, 18.967], [7.996, 4.579, 18.324], [4.586, 1.07, 19.956], [1.076, 0.564, 22.136], [6.325, 8.472, 23.232], [2.821, 3.226, 23.235], [6.325, 9.946, 21.843], [9.777, 3.823, 19.32], [9.761, 1.86, 19.395], [6.324, 1.974, 21.65], [1.059, 0.64, 19.875], [7.831, 4.845, 16.28], [4.573, 1.929, 23.608], [1.075, 1.934, 23.608], [3.937, 2.698, 17.554], [6.392, 1.801, 19.479], [9.824, 3.228, 23.235], [2.826, 9.949, 21.849], [9.85, 7.094, 19.573], [6.322, 3.224, 23.234], [8.084, 5.968, 20.018], [1.075, 7.182, 23.608], [9.828, 8.477, 23.237], [4.159, 9.017, 17.294], [2.825, 1.976, 21.649], [4.834, 10.284, 15.828], [4.574, 0.562, 22.134], [4.572, 5.81, 22.128], [8.953, 8.765, 17.052], [6.328, 7.222, 21.646], [2.69, 5.102, 17.196], [8.07, 1.929, 23.606], [1.031, 10.281, 17.851], [6.136, 3.741, 19.103], [2.816, 1.912, 19.346], [8.076, 7.179, 23.602], [1.074, 5.815, 22.132], [6.332, 7.356, 19.558], [1.071, 4.376, 23.661], [9.645, 5.964, 17.872], [8.116, 2.109, 15.359], [2.769, 3.882, 19.408], [4.573, 4.37, 23.656], [3.502, 4.013, 15.679], [0.915, 5.921, 19.842], [9.831, 1.978, 21.651], [2.825, 8.474, 23.235], [4.774, 2.46, 15.184], [1.062, 2.287, 18.102], [3.034, 0.264, 17.818], [8.076, 0.841, 20.055], [8.073, 4.372, 23.657], [4.715, 6.028, 19.942], [9.827, 9.949, 21.848], [8.068, 8.304, 18.788], [8.136, 2.509, 18.133], [6.324, 4.696, 21.843], [0.974, 4.482, 18.242], [6.208, 1.096, 17.563], [4.576, 7.177, 23.601], [2.823, 7.226, 21.648], [9.835, 7.228, 21.649], [5.125, 4.974, 16.321], [8.073, 5.811, 22.13], [7.646, 9.983, 16.11], [2.822, 4.698, 21.846], [8.074, 0.56, 22.135], [4.577, 9.619, 23.66], [8.073, 9.621, 23.66], [1.077, 9.624, 23.665], [4.457, 4.762, 18.439], [4.768, 1.421, 16.595], [5.543, 7.888, 16.204], [6.984, 10.19, 12.443], [6.604, 3.595, 14.116], [10.206, 2.778, 14.445], [9.578, 5.781, 15.988], [0.293, 9.55, 15.985], [6.536, 6.282, 16.128], [0.14, 8.657, 18.542], [2.116, 3.33, 14.101], [8.645, 10.253, 12.929], [6.434, 8.841, 13.593], [6.227, 9.266, 15.335], [9.526, 0.472, 17.678], [10.438, 5.86, 11.874], [0.094, 4.216, 16.338], [2.252, 8.722, 14.268], [8.23, 7.281, 15.989], [6.438, 6.095, 18.002], [7.925, 1.199, 16.846]]}, "structure_after_r2SCAN": {"cell_angstrom": [10.5, 10.5, 29.0], "elements": "Si Si Si O O Si O Si O O O O O Si O Si O Si O O O Si O O Si O O O O O Si Si Si O Si Si O Si O O O O Si O Si O O O O O Si Si O O O Si Si O O O Si O O Si O O O O O O O O O O Hf O Hf Hf Hf O O Hf O O O O O O Hf Hf O Hf Hf O O Hf Hf O O Hf Hf Hf O O O Hf O Hf O Hf Hf O O O O O Hf O O Hf O O O O O O O O O O Hf O O O O O Hf O O Hf O O O Hf Al O Al Ac Ac Al O Al O O O O Al O O O O O O Al", "tags": "01111111100001010101110111110010001100111110011111000000000100001001011121112222112112211221212212122121211122121112112211112121121122212122222111111111111111111111", "positions_angstrom": [[6.223, 4.49, 6.704], [6.464, 4.671, 9.66], [8.279, 2.736, 10.925], [4.079, 2.88, 12.127], [10.202, 8.089, 13.509], [1.302, 5.692, 10.87], [1.005, 4.906, 9.505], [10.061, 9.504, 12.693], [1.898, 7.126, 10.48], [4.187, 0.811, 6.053], [7.568, 8.087, 6.155], [6.368, 3.982, 8.232], [7.666, 4.291, 5.956], [9.63, 6.634, 12.954], [9.73, 7.758, 7.636], [4.496, 1.322, 12.14], [4.166, 2.169, 8.247], [6.71, 7.353, 12.892], [9.373, 4.705, 7.89], [8.599, 2.821, 12.489], [3.466, 0.491, 13.099], [2.311, 9.881, 12.991], [4.89, 8.663, 6.508], [0.797, 10.529, 13.134], [1.424, 8.346, 15.495], [5.159, 5.673, 9.773], [7.523, 5.919, 9.877], [5.869, 7.377, 11.495], [3.679, 10.112, 8.347], [10.27, 10.38, 7.364], [7.362, 10.462, 9.572], [9.988, 9.17, 8.377], [6.169, 7.696, 6.964], [6.127, 0.39, 8.529], [6.228, 6.95, 9.95], [3.167, 4.022, 12.832], [9.416, 6.224, 5.606], [9.2, 7.764, 6.101], [9.526, 3.376, 10.13], [4.163, 4.909, 13.73], [9.518, 5.469, 14.061], [10.394, 8.977, 11.194], [1.337, 8.632, 10.507], [8.571, 9.499, 9.054], [10.389, 3.931, 8.903], [6.459, 6.314, 14.081], [8.043, 1.303, 10.223], [6.836, 3.555, 10.775], [2.33, 4.798, 11.72], [8.212, 7.118, 12.352], [9.216, 4.729, 6.26], [3.746, 9.859, 6.727], [6.428, 7.874, 8.587], [5.076, 3.48, 6.098], [2.205, 9.547, 6.186], [0.645, 10.102, 6.03], [0.906, 2.618, 6.361], [0.977, 9.071, 8.998], [0.717, 1.18, 5.558], [6.004, 1.152, 12.715], [3.995, 2.358, 6.627], [5.842, 6.102, 6.666], [2.51, 2.918, 6.235], [4.596, 0.791, 9.01], [4.387, 0.86, 10.594], [0.59, 2.769, 7.981], [10.373, 3.712, 5.684], [2.431, 9.364, 11.457], [10.183, 8.895, 5.335], [2.432, 8.484, 16.799], [6.742, 9.702, 10.835], [0.595, 7.019, 15.672], [9.947, 4.837, 21.679], [5.172, 8.854, 18.83], [8.097, 4.686, 18.178], [4.699, 1.193, 19.796], [1.198, 0.702, 21.972], [6.447, 8.61, 23.069], [2.943, 3.364, 23.072], [6.447, 10.084, 21.68], [9.878, 3.95, 19.176], [9.882, 1.992, 19.245], [6.447, 2.112, 21.487], [1.183, 0.749, 19.716], [7.938, 4.935, 16.154], [4.695, 2.067, 23.444], [1.197, 2.072, 23.445], [4.036, 2.82, 17.423], [6.508, 1.91, 19.326], [9.947, 3.366, 23.072], [2.948, 10.087, 21.686], [9.956, 7.208, 19.421], [6.444, 3.362, 23.071], [8.188, 6.086, 19.865], [1.197, 7.32, 23.445], [9.95, 8.614, 23.074], [4.261, 9.111, 17.165], [2.947, 2.114, 21.486], [4.952, 10.362, 15.701], [4.697, 0.7, 21.971], [4.695, 5.948, 21.965], [9.086, 8.838, 16.883], [6.45, 7.36, 21.482], [2.805, 5.226, 17.064], [8.193, 2.067, 23.443], [1.136, 10.382, 17.734], [6.242, 3.847, 18.951], [2.935, 2.055, 19.195], [8.198, 7.317, 23.438], [1.196, 5.953, 21.969], [6.451, 7.479, 19.398], [1.193, 4.514, 23.498], [9.734, 6.085, 17.731], [8.208, 2.184, 15.25], [2.903, 4.012, 19.278], [4.695, 4.508, 23.493], [3.599, 4.102, 15.559], [1.028, 6.049, 19.692], [9.953, 2.116, 21.488], [2.948, 8.612, 23.072], [4.818, 2.521, 15.062], [1.176, 2.443, 17.986], [3.156, 0.401, 17.612], [8.197, 0.956, 19.898], [8.195, 4.51, 23.494], [4.837, 6.158, 19.791], [9.949, 10.087, 21.685], [8.179, 8.405, 18.616], [8.248, 2.609, 18.001], [6.446, 4.834, 21.68], [1.084, 4.616, 18.092], [6.298, 1.215, 17.413], [4.698, 7.315, 23.438], [2.946, 7.364, 21.485], [9.958, 7.366, 21.486], [5.237, 5.059, 16.176], [8.196, 5.949, 21.967], [7.759, 10.067, 16.004], [2.944, 4.836, 21.683], [8.197, 0.698, 21.972], [4.699, 9.757, 23.496], [8.196, 9.759, 23.497], [1.199, 9.762, 23.502], [4.584, 4.892, 18.286], [4.81, 1.489, 16.482], [5.634, 7.967, 16.094], [7.065, 10.286, 12.411], [6.678, 3.672, 14.007], [10.29, 2.845, 14.334], [9.656, 5.865, 15.856], [0.426, 9.633, 15.862], [6.635, 6.369, 15.99], [0.242, 8.763, 18.409], [2.214, 3.409, 14.021], [8.731, 10.335, 12.862], [6.521, 8.92, 13.518], [6.337, 9.34, 15.252], [9.666, 0.59, 17.523], [10.488, 5.978, 11.756], [0.195, 4.337, 16.221], [2.355, 8.747, 14.174], [8.315, 7.372, 15.841], [6.542, 6.2, 17.857], [8.024, 1.284, 16.724]]}, "run_times": ["melt and quench of 2 cells with the learned potential PET-MAD, 64 runs (164 atoms): 2,962 to 7,570 s each on 4 vCPUs (AMD EPYC).", "r²SCAN relaxation, 128 runs (164 atoms): 256 to 1,338 s each on 16 vCPUs (AMD EPYC, Intel Xeon).", "HSE06 single point, 4 runs (164 atoms): 573 to 1,251 s each on 16 vCPUs (AMD EPYC, Intel Xeon)."]}